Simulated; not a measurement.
{"formula": "LaSi3N5", "space_group": "P2_12_12_1", "property": "infrared spectrum", "method": {"name": "r²SCAN, from the harmonic vibrations at Γ and the Born charges", "program": "dft", "known_error": "In our tests of r²SCAN on 200 measured infrared and Raman lines of 41 crystals, half of the frequencies were within 1.6% and nine in ten within 7%, soft ones worst, but no intensity was compared with a measurement."}, "notes": ["By symmetry, the optical modes are 27A, seen in Raman spectra alone; and 26B1 + 26B2 + 26B3, seen in both Raman and infrared spectra.", "Only a few kinds of bond are examined in naming a mode's motion, so it may also stretch others.", "The lines are at their harmonic, transverse frequencies. Stability away from Γ wasn't calculated. Intensities are areas, averaged over directions and for a mole of the formula as it's written. A relative one has the largest as 100, and is null where symmetry forbids the line. Brackets give the direction of the field that is absorbed. Only the main shares of the kinetic energy are given.", "The remaining notes are on the crystal's structure and ground state.", "The gap in r²SCAN is typically 20 to 30% too narrow, by our tests."], "caution": "Some of these results are doubtful; see the notes after them.", "structure": {"cell": {"a": 4.813, "b": 7.849, "c": 11.308}, "sites": [["La", "4a", 0.0033, 0.0592, 0.1686], ["Si", "4a", 0.0092, 0.1624, 0.8404], ["Si", "4a", 0.0194, 0.2935, 0.5834], ["Si", "4a", 0.0184, 0.4676, 0.0414], ["N", "4a", 0.0387, 0.3421, 0.9218], ["N", "4a", 0.158, 0.2071, 0.7068], ["N", "4a", 0.1673, 0.3896, 0.1667], ["N", "4a", 0.1793, 0.9826, 0.9081], ["N", "4a", 0.1963, 0.6517, 0.9924]], "relaxed_in": "r²SCAN", "starting_structure": "a calculated one from the Materials Project"}, "values": {"infrared_active_lines": 78, "strongest_line_cm-1": 841, "its_intensity_km_per_mol": 1499, "total_intensity_km_per_mol": 12034, "highest_polar_longitudinal_frequency_cm-1": 1218, "lines": [{"frequency_cm-1": 86, "symmetry": "A", "relative_intensity": null, "raman_active": true, "kinetic_energy": "La 75%"}, {"frequency_cm-1": 94, "symmetry": "A", "relative_intensity": null, "raman_active": true, "kinetic_energy": "La 94%"}, {"frequency_cm-1": 100, "symmetry": "B2 (∥ b)", "relative_intensity": 0, "raman_active": true, "kinetic_energy": "La 92%"}, {"frequency_cm-1": 100, "symmetry": "B1 (∥ c)", "relative_intensity": 0, "raman_active": true, "kinetic_energy": "La 90%"}, {"frequency_cm-1": 107, "symmetry": "A", "relative_intensity": null, "raman_active": true, "kinetic_energy": "La 96%"}, {"frequency_cm-1": 117, "symmetry": "B3 (∥ a)", "relative_intensity": 6, "raman_active": true, "kinetic_energy": "La 55%, N 33%"}, {"frequency_cm-1": 119, "symmetry": "B1 (∥ c)", "relative_intensity": 0, "raman_active": true, "kinetic_energy": "La 69%, Si 15%, N 15%"}, {"frequency_cm-1": 123, "symmetry": "B2 (∥ b)", "relative_intensity": 0, "raman_active": true, "kinetic_energy": "La 92%"}, {"frequency_cm-1": 127, "symmetry": "B3 (∥ a)", "relative_intensity": 3, "raman_active": true, "kinetic_energy": "La 76%"}, {"frequency_cm-1": 138, "symmetry": "B2 (∥ b)", "relative_intensity": 11, "raman_active": true, "kinetic_energy": "La 47%, N 30%, Si 23%"}, {"frequency_cm-1": 139, "symmetry": "B1 (∥ c)", "relative_intensity": 7, "raman_active": true, "kinetic_energy": "N 45%, La 32%, Si 23%"}, {"frequency_cm-1": 149, "symmetry": "B3 (∥ a)", "relative_intensity": 1, "raman_active": true, "kinetic_energy": "La 94%"}, {"frequency_cm-1": 157, "symmetry": "A", "relative_intensity": null, "raman_active": true, "kinetic_energy": "N 42%, Si 36%, La 22%"}, {"frequency_cm-1": 166, "symmetry": "B1 (∥ c)", "relative_intensity": 4, "raman_active": true, "kinetic_energy": "La 48%, N 28%, Si 23%"}, {"frequency_cm-1": 194, "symmetry": "B3 (∥ a)", "relative_intensity": 8, "raman_active": true, "kinetic_energy": "N 57%, Si 24%, La 20%"}, {"frequency_cm-1": 201, "symmetry": "B2 (∥ b)", "relative_intensity": 2, "raman_active": true, "kinetic_energy": "N 55%, Si 38%"}, {"frequency_cm-1": 216, "symmetry": "B1 (∥ c)", "relative_intensity": 5, "raman_active": true, "kinetic_energy": "N 69%, Si 27%"}, {"frequency_cm-1": 223, "symmetry": "B2 (∥ b)", "relative_intensity": 1, "raman_active": true, "kinetic_energy": "N 73%, Si 17%"}, {"frequency_cm-1": 252, "symmetry": "B1 (∥ c)", "relative_intensity": 1, "raman_active": true, "kinetic_energy": "N 50%, Si 47%"}, {"frequency_cm-1": 255, "symmetry": "A", "relative_intensity": null, "raman_active": true, "kinetic_energy": "N 67%, Si 32%"}, {"frequency_cm-1": 265, "symmetry": "A", "relative_intensity": null, "raman_active": true, "kinetic_energy": "N 63%, Si 34%"}, {"frequency_cm-1": 266, "symmetry": "B3 (∥ a)", "relative_intensity": 7, "raman_active": true, "kinetic_energy": "N 78%, Si 19%"}, {"frequency_cm-1": 270, "symmetry": "B2 (∥ b)", "relative_intensity": 0, "raman_active": true, "kinetic_energy": "N 53%, Si 45%"}, {"frequency_cm-1": 273, "symmetry": "A", "relative_intensity": null, "raman_active": true, "kinetic_energy": "N 83%"}, {"frequency_cm-1": 278, "symmetry": "B3 (∥ a)", "relative_intensity": 1, "raman_active": true, "kinetic_energy": "N 65%, Si 33%"}, {"frequency_cm-1": 285, "symmetry": "A", "relative_intensity": null, "raman_active": true, "kinetic_energy": "N 52%, Si 47%"}, {"frequency_cm-1": 288, "symmetry": "B2 (∥ b)", "relative_intensity": 0, "raman_active": true, "kinetic_energy": "Si 51%, N 48%"}, {"frequency_cm-1": 300, "symmetry": "A", "relative_intensity": null, "raman_active": true, "kinetic_energy": "Si 64%, N 36%"}, {"frequency_cm-1": 310, "symmetry": "B3 (∥ a)", "relative_intensity": 0, "raman_active": true, "kinetic_energy": "N 60%, Si 39%"}, {"frequency_cm-1": 320, "symmetry": "B1 (∥ c)", "relative_intensity": 0, "raman_active": true, "kinetic_energy": "N 84%"}, {"frequency_cm-1": 334, "symmetry": "B3 (∥ a)", "relative_intensity": 5, "raman_active": true, "kinetic_energy": "N 51%, Si 49%"}, {"frequency_cm-1": 343, "symmetry": "A", "relative_intensity": null, "raman_active": true, "kinetic_energy": "N 78%, Si 21%"}, {"frequency_cm-1": 358, "symmetry": "B2 (∥ b)", "relative_intensity": 0, "raman_active": true, "kinetic_energy": "N 76%, Si 24%"}, {"frequency_cm-1": 361, "symmetry": "B3 (∥ a)", "relative_intensity": 0, "raman_active": true, "kinetic_energy": "N 66%, Si 34%"}, {"frequency_cm-1": 362, "symmetry": "B1 (∥ c)", "relative_intensity": 5, "raman_active": true, "kinetic_energy": "N 64%, Si 36%"}, {"frequency_cm-1": 386, "symmetry": "B1 (∥ c)", "relative_intensity": 0, "raman_active": true, "kinetic_energy": "N 79%, Si 20%"}, {"frequency_cm-1": 386, "symmetry": "B2 (∥ b)", "relative_intensity": 7, "raman_active": true, "kinetic_energy": "N 65%, Si 34%"}, {"frequency_cm-1": 394, "symmetry": "A", "relative_intensity": null, "raman_active": true, "kinetic_energy": "N 63%, Si 37%"}, {"frequency_cm-1": 406, "symmetry": "B1 (∥ c)", "relative_intensity": 0, "raman_active": true, "kinetic_energy": "N 63%, Si 37%"}, {"frequency_cm-1": 412, "symmetry": "B2 (∥ b)", "relative_intensity": 33, "raman_active": true, "kinetic_energy": "N 62%, Si 38%"}, {"frequency_cm-1": 412, "symmetry": "B3 (∥ a)", "relative_intensity": 2, "raman_active": true, "kinetic_energy": "Si 50%, N 49%"}, {"frequency_cm-1": 413, "symmetry": "A", "relative_intensity": null, "raman_active": true, "kinetic_energy": "N 67%, Si 32%"}, {"frequency_cm-1": 422, "symmetry": "B3 (∥ a)", "relative_intensity": 2, "raman_active": true, "kinetic_energy": "N 54%, Si 46%"}, {"frequency_cm-1": 430, "symmetry": "B1 (∥ c)", "relative_intensity": 1, "raman_active": true, "kinetic_energy": "N 61%, Si 39%"}, {"frequency_cm-1": 431, "symmetry": "B2 (∥ b)", "relative_intensity": 2, "raman_active": true, "kinetic_energy": "N 71%, Si 29%"}, {"frequency_cm-1": 443, "symmetry": "B2 (∥ b)", "relative_intensity": 3, "raman_active": true, "kinetic_energy": "N 69%, Si 31%"}, {"frequency_cm-1": 451, "symmetry": "A", "relative_intensity": null, "raman_active": true, "kinetic_energy": "N 60%, Si 40%"}, {"frequency_cm-1": 454, "symmetry": "B3 (∥ a)", "relative_intensity": 6, "raman_active": true, "kinetic_energy": "Si 54%, N 46%"}, {"frequency_cm-1": 461, "symmetry": "B3 (∥ a)", "relative_intensity": 0, "raman_active": true, "kinetic_energy": "N 58%, Si 42%"}, {"frequency_cm-1": 465, "symmetry": "B1 (∥ c)", "relative_intensity": 5, "raman_active": true, "kinetic_energy": "Si 68%, N 32%"}, {"frequency_cm-1": 482, "symmetry": "A", "relative_intensity": null, "raman_active": true, "kinetic_energy": "N 55%, Si 45%"}, {"frequency_cm-1": 490, "symmetry": "B2 (∥ b)", "relative_intensity": 7, "raman_active": true, "kinetic_energy": "Si 59%, N 41%"}, {"frequency_cm-1": 501, "symmetry": "B3 (∥ a)", "relative_intensity": 37, "raman_active": true, "kinetic_energy": "Si 52%, N 48%"}, {"frequency_cm-1": 504, "symmetry": "A", "relative_intensity": null, "raman_active": true, "kinetic_energy": "N 50%, Si 49%"}, {"frequency_cm-1": 504, "symmetry": "B1 (∥ c)", "relative_intensity": 19, "raman_active": true, "kinetic_energy": "Si 56%, N 44%"}, {"frequency_cm-1": 511, "symmetry": "B1 (∥ c)", "relative_intensity": 5, "raman_active": true, "kinetic_energy": "N 70%, Si 29%"}, {"frequency_cm-1": 518, "symmetry": "B2 (∥ b)", "relative_intensity": 10, "raman_active": true, "kinetic_energy": "N 65%, Si 34%"}, {"frequency_cm-1": 540, "symmetry": "B3 (∥ a)", "relative_intensity": 0, "raman_active": true, "kinetic_energy": "N 71%, Si 28%"}, {"frequency_cm-1": 549, "symmetry": "A", "relative_intensity": null, "raman_active": true, "kinetic_energy": "N 57%, Si 43%"}, {"frequency_cm-1": 560, "symmetry": "A", "relative_intensity": null, "raman_active": true, "kinetic_energy": "Si 73%, N 27%"}, {"frequency_cm-1": 571, "symmetry": "B3 (∥ a)", "relative_intensity": 1, "raman_active": true, "kinetic_energy": "Si 65%, N 34%"}, {"frequency_cm-1": 577, "symmetry": "B2 (∥ b)", "relative_intensity": 13, "raman_active": true, "kinetic_energy": "Si 51%, N 49%"}, {"frequency_cm-1": 592, "symmetry": "B1 (∥ c)", "relative_intensity": 4, "raman_active": true, "kinetic_energy": "Si 54%, N 46%"}, {"frequency_cm-1": 609, "symmetry": "B1 (∥ c)", "relative_intensity": 1, "raman_active": true, "kinetic_energy": "Si 78%, N 22%"}, {"frequency_cm-1": 619, "symmetry": "B2 (∥ b)", "relative_intensity": 0, "raman_active": true, "kinetic_energy": "Si 80%, N 20%"}, {"frequency_cm-1": 651, "symmetry": "A", "relative_intensity": null, "raman_active": true, "kinetic_energy": "Si 80%, N 19%"}, {"frequency_cm-1": 654, "symmetry": "B3 (∥ a)", "relative_intensity": 0, "raman_active": true, "kinetic_energy": "Si 71%, N 29%"}, {"frequency_cm-1": 662, "symmetry": "B2 (∥ b)", "relative_intensity": 2, "raman_active": true, "kinetic_energy": "Si 82%, N 18%"}, {"frequency_cm-1": 669, "symmetry": "B1 (∥ c)", "relative_intensity": 6, "raman_active": true, "kinetic_energy": "Si 67%, N 32%"}, {"frequency_cm-1": 697, "symmetry": "A", "relative_intensity": null, "raman_active": true, "kinetic_energy": "Si 58%, N 42%", "motion": "stretches Si–N"}, {"frequency_cm-1": 698, "symmetry": "B1 (∥ c)", "relative_intensity": 15, "raman_active": true, "kinetic_energy": "Si 52%, N 48%"}, {"frequency_cm-1": 708, "symmetry": "B2 (∥ b)", "relative_intensity": 2, "raman_active": true, "kinetic_energy": "Si 65%, N 35%", "motion": "stretches Si–N"}, {"frequency_cm-1": 717, "symmetry": "B3 (∥ a)", "relative_intensity": 20, "raman_active": true, "kinetic_energy": "Si 69%, N 31%", "motion": "stretches Si–N"}, {"frequency_cm-1": 758, "symmetry": "B3 (∥ a)", "relative_intensity": 4, "raman_active": true, "kinetic_energy": "N 82%, Si 18%", "motion": "stretches Si–N"}, {"frequency_cm-1": 760, "symmetry": "B2 (∥ b)", "relative_intensity": 48, "raman_active": true, "kinetic_energy": "N 81%, Si 19%", "motion": "stretches Si–N"}, {"frequency_cm-1": 763, "symmetry": "A", "relative_intensity": null, "raman_active": true, "kinetic_energy": "N 76%, Si 24%", "motion": "stretches Si–N"}, {"frequency_cm-1": 764, "symmetry": "B1 (∥ c)", "relative_intensity": 37, "raman_active": true, "kinetic_energy": "Si 51%, N 49%", "motion": "stretches Si–N"}, {"frequency_cm-1": 768, "symmetry": "B1 (∥ c)", "relative_intensity": 13, "raman_active": true, "kinetic_energy": "N 78%, Si 21%", "motion": "stretches Si–N"}, {"frequency_cm-1": 790, "symmetry": "B2 (∥ b)", "relative_intensity": 3, "raman_active": true, "kinetic_energy": "N 63%, Si 37%", "motion": "stretches Si–N"}, {"frequency_cm-1": 793, "symmetry": "A", "relative_intensity": null, "raman_active": true, "kinetic_energy": "N 50%, Si 50%", "motion": "stretches Si–N"}, {"frequency_cm-1": 825, "symmetry": "B3 (∥ a)", "relative_intensity": 11, "raman_active": true, "kinetic_energy": "N 54%, Si 46%", "motion": "stretches Si–N"}, {"frequency_cm-1": 838, "symmetry": "A", "relative_intensity": null, "raman_active": true, "kinetic_energy": "N 80%, Si 20%", "motion": "stretches Si–N"}, {"frequency_cm-1": 841, "symmetry": "B3 (∥ a)", "relative_intensity": 100, "raman_active": true, "kinetic_energy": "N 78%, Si 22%", "motion": "stretches Si–N"}, {"frequency_cm-1": 852, "symmetry": "B2 (∥ b)", "relative_intensity": 84, "raman_active": true, "kinetic_energy": "N 76%, Si 24%", "motion": "stretches Si–N"}, {"frequency_cm-1": 854, "symmetry": "B1 (∥ c)", "relative_intensity": 2, "raman_active": true, "kinetic_energy": "N 74%, Si 26%", "motion": "stretches Si–N"}, {"frequency_cm-1": 872, "symmetry": "B1 (∥ c)", "relative_intensity": 22, "raman_active": true, "kinetic_energy": "N 86%", "motion": "stretches Si–N"}, {"frequency_cm-1": 885, "symmetry": "B2 (∥ b)", "relative_intensity": 5, "raman_active": true, "kinetic_energy": "N 86%", "motion": "stretches Si–N"}, {"frequency_cm-1": 900, "symmetry": "A", "relative_intensity": null, "raman_active": true, "kinetic_energy": "N 80%, Si 20%", "motion": "stretches Si–N"}, {"frequency_cm-1": 903, "symmetry": "B3 (∥ a)", "relative_intensity": 0, "raman_active": true, "kinetic_energy": "N 86%", "motion": "stretches Si–N"}, {"frequency_cm-1": 904, "symmetry": "A", "relative_intensity": null, "raman_active": true, "kinetic_energy": "N 84%, Si 16%", "motion": "stretches Si–N"}, {"frequency_cm-1": 931, "symmetry": "B3 (∥ a)", "relative_intensity": 15, "raman_active": true, "kinetic_energy": "N 80%, Si 20%", "motion": "stretches Si–N"}, {"frequency_cm-1": 938, "symmetry": "B1 (∥ c)", "relative_intensity": 26, "raman_active": true, "kinetic_energy": "N 84%, Si 16%", "motion": "stretches Si–N"}, {"frequency_cm-1": 938, "symmetry": "B2 (∥ b)", "relative_intensity": 1, "raman_active": true, "kinetic_energy": "N 86%", "motion": "stretches Si–N"}, {"frequency_cm-1": 982, "symmetry": "B3 (∥ a)", "relative_intensity": 29, "raman_active": true, "kinetic_energy": "N 83%, Si 17%", "motion": "stretches Si–N"}, {"frequency_cm-1": 987, "symmetry": "A", "relative_intensity": null, "raman_active": true, "kinetic_energy": "N 82%, Si 18%", "motion": "stretches Si–N"}, {"frequency_cm-1": 1002, "symmetry": "B1 (∥ c)", "relative_intensity": 0, "raman_active": true, "kinetic_energy": "N 82%, Si 18%", "motion": "stretches Si–N"}, {"frequency_cm-1": 1015, "symmetry": "B2 (∥ b)", "relative_intensity": 7, "raman_active": true, "kinetic_energy": "N 80%, Si 20%", "motion": "stretches Si–N"}, {"frequency_cm-1": 1029, "symmetry": "B2 (∥ b)", "relative_intensity": 1, "raman_active": true, "kinetic_energy": "N 83%, Si 17%", "motion": "stretches Si–N"}, {"frequency_cm-1": 1041, "symmetry": "B1 (∥ c)", "relative_intensity": 72, "raman_active": true, "kinetic_energy": "N 83%, Si 17%", "motion": "stretches Si–N"}, {"frequency_cm-1": 1049, "symmetry": "A", "relative_intensity": null, "raman_active": true, "kinetic_energy": "N 81%, Si 19%", "motion": "stretches Si–N"}, {"frequency_cm-1": 1102, "symmetry": "B3 (∥ a)", "relative_intensity": 0, "raman_active": true, "kinetic_energy": "N 79%, Si 20%", "motion": "stretches Si–N"}, {"frequency_cm-1": 1138, "symmetry": "A", "relative_intensity": null, "raman_active": true, "kinetic_energy": "N 87%", "motion": "stretches Si–N"}, {"frequency_cm-1": 1143, "symmetry": "B3 (∥ a)", "relative_intensity": 1, "raman_active": true, "kinetic_energy": "N 84%, Si 16%", "motion": "stretches Si–N"}, {"frequency_cm-1": 1178, "symmetry": "B1 (∥ c)", "relative_intensity": 20, "raman_active": true, "kinetic_energy": "N 83%, Si 17%", "motion": "stretches Si–N"}, {"frequency_cm-1": 1195, "symmetry": "B2 (∥ b)", "relative_intensity": 25, "raman_active": true, "kinetic_energy": "N 81%, Si 19%", "motion": "stretches Si–N"}]}, "ground_state": {"method": "r²SCAN", "program": "dft", "energy_above_hull_meV_per_atom": 0, "magnetic_order": "none"}, "notes_on_the_results": {"notes": ["The second strongest line, at 852 cm⁻¹, is 84% as strong as the strongest, so a small error could make them change places.", "The Born charges, as means over directions and each element's atoms, are 4.08 for La, 3.26 for Si and −2.77 for N. A line's dipole needn't follow from the mean Born charges, since their principal values run from −3.73 to −1.98 for N."]}, "run_times": {"this_property": ["r²SCAN DFPT Γ-point phonons, permittivity and Born charges with their ground state (36 atoms, 24 k-points, further k-points of its own for the field's response): 2.1 min on 16 vCPUs (AMD EPYC)."]}}